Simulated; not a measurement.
{"formula": "BeCdSi2As4", "space_group": "I-4", "property": "lattice thermal conductivity", "of": {"temperature_K": 300}, "method": {"name": "the phonons' Boltzmann equation with three-phonon, four-phonon and isotope scattering, and wave-like tunnelling between branches, on forces from r²SCAN", "program": "The DFT code, phono3py 4.13 and FourPhonon 1.3, with our own scripts for the force constants", "known_error": "In our test of r²SCAN near 300 K on 44 crystals that are bonded in three dimensions, it lay typically 13% above single crystals' measured values and 50% above polycrystals', and one in ten was off by a factor of 2."}, "notes": ["Be and Cd are ordered here on sites with like surroundings, over which a real sample may mix them at random. The conductivity is the ordered model's. Scattering by disorder is left out, so the disordered alloy's may be several times lower, above all where it mixes unlike masses.", "The conductivity is a mean over directions, for the perfect lattice as it is at 0 K, whether or not that survives to this temperature.", "The force constants were fitted to the forces in 178 randomly displaced supercells, with Born charges found by perturbation theory with r²SCAN.", "The strongest bonds set the cubic forces' share, which says little of a loosely held atom.", "The carriers' medians are weighted by the heat that each mode carries, and that of the free path needn't be the product of the other two. These medians follow whichever modes still carry the heat, so more scattering can raise them.", "Branches are counted from the lowest at each wavevector.", "The phonons' mesh has 1,210 wavevectors, and a listed mode's share of the heat is that of all its equivalent wavevectors together. The modes nearest Γ also stand for the longer waves that the mesh misses, so their shares, and those of the lowest frequencies, depend on the mesh.", "The grains' walls are taken to scatter every phonon. The values by axis within one grain have the bulk crystal's tunnelling.", "Wavevectors q are in the reciprocal axes of the conventional cell.", "The remaining notes are on the crystal's structure and ground state.", "The gap in r²SCAN is typically 20 to 30% too narrow, by our tests."], "structure": {"cell": {"a": 5.594, "c": 10.926}, "sites": [["Be", "2a", 0, 0, 0], ["Cd", "2c", 0, 0.5, 0.25], ["Si", "2b", 0, 0, 0.5], ["Si", "2d", 0, 0.5, 0.75], ["As", "8g", 0.2263, 0.262, 0.8851]], "relaxed_in": "r²SCAN", "starting_structure": "a calculated one from the Open Quantum Materials Database"}, "values": {"conductivity_W_per_m_K": 17, "conductivity_by_axis_W_per_m_K": {"a": 18, "b": 18, "c": 14}, "isotopically_pure_conductivity_W_per_m_K": 17, "conductivity_in_100_nm_grains_W_per_m_K": 6.1, "conductivity_by_axis_within_one_100_nm_grain_W_per_m_K": {"a": 6.7, "b": 6.7, "c": 4.8}, "frequency_below_which_heat_is_carried_in_100_nm_grains_cm-1": {"50%": 76, "90%": 164}, "percent_of_heat_by_the_lowest_three_branches_in_100_nm_grains": 50, "lattice_thermal_diffusivity_mm2_per_s": 9.8, "isochoric_heat_capacity_MJ_per_m3_K": 1.69, "heat_carriers": {"median_free_path_nm": 290, "median_speed_km_per_s": 2.5, "median_lifetime_ps": 100, "percent_of_heat_capacity_that_carries_half_the_heat": 0.61}, "frequency_below_which_heat_is_carried_cm-1": {"50%": 41, "90%": 120}, "percent_of_heat_by_frequency_cm-1": {"0 to 20": 12, "20 to 40": 32, "40 to 60": 27, "60 to 80": 7, "80 to 100": 6, "100 to 120": 5, "120 to 140": 4, "140 to 160": 2, "over 160": 4}, "percent_of_heat_by_branch": {"1": 32, "2": 25, "3": 21, "4": 4, "5": 4, "6": 4, "7 to 24": 11}, "modes_that_carry_the_most_heat": [{"branch": 3, "at": "q = (1/11, 0, 0)", "equivalent_wavevectors": 4, "frequency_cm-1": 27, "speed_km_per_s": 5.0, "lifetime_ps": 320, "percent_of_heat": 6.6}, {"branch": 1, "at": "q = (1/11, 0, 1/5)", "equivalent_wavevectors": 8, "frequency_cm-1": 21, "speed_km_per_s": 2.5, "lifetime_ps": 530, "percent_of_heat": 5.0}, {"branch": 3, "at": "q = (1/11, 0, 1/5)", "equivalent_wavevectors": 8, "frequency_cm-1": 43, "speed_km_per_s": 4.8, "lifetime_ps": 100, "percent_of_heat": 3.9}, {"branch": 2, "at": "q = (1/11, 0, 0)", "equivalent_wavevectors": 4, "frequency_cm-1": 19, "speed_km_per_s": 3.4, "lifetime_ps": 340, "percent_of_heat": 3.4}, {"branch": 1, "at": "q = (1/11, 1/11, 0)", "equivalent_wavevectors": 4, "frequency_cm-1": 20, "speed_km_per_s": 2.5, "lifetime_ps": 680, "percent_of_heat": 3.2}, {"branch": 3, "at": "q = (0, 0, 1/5)", "equivalent_wavevectors": 2, "frequency_cm-1": 30, "speed_km_per_s": 4.8, "lifetime_ps": 210, "percent_of_heat": 2.4}, {"branch": 1, "at": "q = (1/11, 0, 0)", "equivalent_wavevectors": 4, "frequency_cm-1": 18, "speed_km_per_s": 3.3, "lifetime_ps": 260, "percent_of_heat": 2.3}, {"branch": 3, "at": "q = (1/11, 1/11, 0)", "equivalent_wavevectors": 4, "frequency_cm-1": 41, "speed_km_per_s": 5.0, "lifetime_ps": 110, "percent_of_heat": 2.0}], "heat_capacity_weighted_anharmonic_linewidth_percent_of_frequency": 0.51, "cubic_forces_at_classical_thermal_displacements_percent_of_harmonic": 16, "four_phonon_percent_of_heat_carrying_phonons_scattering": 9, "tunnelling_percent_of_conductivity": 0}, "ground_state": {"method": "r²SCAN", "program": "dft", "energy_above_hull_meV_per_atom": 44, "magnetic_order": "none"}, "notes_on_the_results": {"notes": ["The conductivity would be 10% higher without four-phonon scattering, and 1% lower in the relaxation-time approximation.", "Our own correction for the longest sound waves, which phono3py's mesh samples poorly, gives 15% of the conductivity.", "By the fitted force constants, the lowest optical mode at Γ is 78 cm⁻¹, moving the atoms mostly perpendicular to c, with 53% of its kinetic energy on As and 39% on Cd; and the lowest mode of the waves that double the cell, at q = (1/2, 1/2, 0), is 55 cm⁻¹, moving the atoms mostly perpendicular to c, with 58% of its kinetic energy on Cd and 38% on As.", "A separate calculation of its harmonic spectrum, by frozen waves, found no imaginary mode at its own wavevectors."]}, "run_times": {"this_property": ["Drawing of randomly displaced supercells: 1 s on 4 vCPUs (Intel Xeon).", "r²SCAN single point, 68 runs: from 8 s (40 atoms, 2×2×2 k-mesh) to 37 s (40 atoms, 12 k-points) on 16 vCPUs, summing to 17 min.", "r²SCAN single point, 114 runs: from 15 s (24 atoms, 12 k-points) to 41 s (32 atoms, 12 k-points) on 4 vCPUs (AMD EPYC), summing to 51 min.", "r²SCAN DFPT permittivity and Born charges with their ground state (8 atoms, 5×5×5 k-mesh, further k-points of its own for the field's response): 16 s on 16 vCPUs (AMD EPYC).", "phono3py and FourPhonon, phonon Boltzmann transport with three-phonon scattering and randomly sampled four-phonon processes, after a fit of force constants to given forces (8 atoms, 1,210 three-phonon q-points): 2.4 min on 16 vCPUs (Intel Xeon).", "Together these used 8.7 vCPU-hours."]}}